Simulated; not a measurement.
{"formula": "RbTi2Br6", "space_group": "C2/m", "property": "Bader charges", "method": {"name": "r²SCAN+U+rVV10 (U = 1.4 eV on Ti), with Bader's analysis of the density", "program": "our DFT code", "known_error": "In our tests on over 100 crystals, our DFT code's and VASP's mean charges of an element differed by 0.01 e in the median, and by about 0.3 e at most, in perchlorates, where our DFT code's match a calculation with all the electrons."}, "notes": ["A Bader charge is not an oxidation state: in a salt it's usually smaller, and in an alloy it also counts how the atoms share the space.", "Our own script averages the atoms' charges, and gives any maximum of the density on a bond between two like atoms of a non-metal or metalloid to those atoms.", "The remaining notes are on the crystal's structure and ground state.", "In our tests on five chlorides and bromides, the gap in r²SCAN with a U was up to 1.5 eV too narrow.", "r²SCAN+U+rVV10 can choose the wrong magnetic order, or give one to a crystal that really has none.", "With a U, an order of the d orbitals can distort a crystal far more than it really does."], "caution": "The crystal's structure or ground state is in some doubt; see the notes after the results.", "structure": {"cell": {"a": 6.759, "b": 11.448, "c": 7.827, "beta": 90.95}, "sites": [["Rb", "2a", 0, 0, 0], ["Ti", "4h", 0, 0.3413, 0.5], ["Br", "4i", 0.3695, 0, 0.71], ["Br", "8j", 0.1695, 0.1751, 0.3133]], "relaxed_in": "r²SCAN+U+rVV10 (U = 1.4 eV on Ti)", "starting_structure": "a calculated one from the Alexandria database"}, "values": {"mean_charges_e": {"Rb": 0.87, "Ti": 1.67, "Br": -0.7}, "mean_basin_volumes_Å3": {"Rb": 28.9, "Ti": 11.3, "Br": 37.4}}, "ground_state": {"method": "r²SCAN+U+rVV10", "program": "our DFT code", "energy_above_hull_meV_per_atom": 37, "magnetic_order": "ferromagnetic", "kind_of_order_is_decided_in_this_method": false}, "notes_on_the_results": {"notes": ["The basins leave out 9% of the cell, where the density is under 0.001 electrons per bohr³.", "The remaining notes are on the crystal's structure and ground state.", "The crystal's relaxation began in space group P-31m with 9 atoms in the primitive cell, and didn't keep that symmetry.", "The magnetic order is undecided, since the lowest states are too close to rank with confidence."]}, "run_times": {"this_property": ["Our DFT code, r²SCAN+U+rVV10 single point with Bader charges (9 atoms, 144 k-points, spin-polarised): 37 s on 16 vCPUs (Intel Xeon)."]}}